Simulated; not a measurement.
{"formula": "CaInP", "space_group": "P3m1", "property": "effective masses", "method": {"name": "r²SCAN+rVV10 without spin–orbit coupling or phonons, as the bare bands' conductivity masses, averaged over each edge's carriers at 300 K", "program": "The DFT code and BoltzTraP2 26.3.1", "known_error": "In our tests against HSE06 with spin–orbit coupling, r²SCAN's mean masses were 8% off for the electrons of 12 semiconductors and 13% off for the holes of nine, which were mostly too light."}, "notes": ["A carrier's mass is the harmonic mean over directions.", "The distance to the next band is the least at one k-point, among the states within 0.1 eV of the edge.", "Coordinates of k are in the reciprocal axes of the conventional cell."], "caution": "The crystal's structure or ground state is in some doubt; see the notes after the results.", "values": {"electron_mass_mₑ": 0.4, "electron_masses_by_direction_mₑ": {"in the ab plane": 0.4, "along c": 0.41}, "electron_density_of_states_mass_mₑ": 1.3, "effective_density_of_conduction_states_at_300_K_per_cm3": 3.8e+19, "conduction_bottom_at": "near k = (0.42, 0, 0.13)", "distance_to_the_next_conduction_band_eV": 0.54, "hole_mass_mₑ": 0.33, "hole_masses_by_direction_mₑ": {"in the ab plane": 1.1, "along c": 0.14}, "hole_density_of_states_mass_mₑ": 0.52, "effective_density_of_valence_states_at_300_K_per_cm3": 9.5e+18, "valence_top_at": "A", "distance_to_the_next_valence_band_eV": 1.27}, "structure": {"cell": {"a": 4.037, "c": 5.443}, "sites": [["Ca", "1a", 0, 0, 0], ["In", "1b", "1/3", "2/3", 0.4602], ["P", "1c", "2/3", "1/3", 0.7043]], "relaxed_in": "r²SCAN+rVV10", "starting_structure": "a calculated one from the Alexandria database"}, "ground_state": {"method": "r²SCAN+rVV10", "program": "dft", "energy_above_hull_meV_per_atom": 109, "magnetic_order": "none"}, "notes_on_the_results": {"notes": ["The remaining notes are on the crystal's structure and ground state.", "At its size, the gap in r²SCAN+rVV10 is typically 20 to 40% too narrow, by our tests, and can be under half the real one."]}, "run_times": {"this_property": ["r²SCAN+rVV10 single point with band energies, 6 runs (3 atoms, 288 k-points): from 6 s (bands at 1 k-point) to 13 s (bands at 269 k-points) on 4 vCPUs (Intel Xeon), summing to 57 s.", "BoltzTraP2, band interpolation and Boltzmann transport (3 atoms, 2 bands, 566 irreducible k-points): 9 s on 4 vCPUs (AMD EPYC).", "Together these used 4.4 vCPU-minutes."]}}